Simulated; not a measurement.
{"material": "amorphous La₆₄Al₂₇Zr₉ oxide", "family": "amorphous high-κ oxides", "design": {"base": "La", "second": "Zr", "second_percent": 9, "third": "Al", "third_percent": 27, "fourth": null, "fourth_percent": 0, "nitrogen": 0}, "nominal_atomic_percent": {"Al": 10.61, "La": 25.15, "O": 60.71, "Zr": 3.54}, "method": "One cell of this glass, which learned potentials quenched from the melt and DFT then relaxed. One cell's values scatter about the glass's. Springs kept the hot anions from pairing. So fast a quench leaves more disorder than a real glass has, and the composition may really crystallise or unmix. VASP then calculated the cells in r²SCAN+rVV10 at one k-point, without spin. A cell counts as relaxed if no force is over 0.15 eV/Å. A learned potential proposes how the ions follow a strain or a field, and directions in which it slides are pinned. That can leave one cell's modulus a fifth too high. The moduli are Voigt's averages, an upper bound. Neighbours are counted within 1.32 times the cation's usual distance to its three nearest anions, and their means are over the cations. The mean bond length averages each kind of bond's median. The formation energy is from the elements' crystals and molecules, whose runs had their own cutoff and k-meshes, with no correction. The electrons' responses are plain r²SCAN's. The spectrum is of independent electrons on a finer mesh, with the empty bands raised by HSE06's shift. Tauc's line is fitted where α is 30,000 to 200,000 per cm, and no gap is given where it ends well below the cells' lowest transitions. The index is at 633 nm, from ε∞ in a finite field, with that spectrum's dispersion.", "check_against_measurements": {"summary": "Against measurements on dense films and bulk glasses of oxides and oxynitrides, this method's mean error, and its root-mean-square error in a change, were: density 1% low and 5% (45 cases); Young's modulus 18% low and 21% (29 cases); index 1% high and 3% (34 cases); dielectric constant κ 3% low and 37% (76 cases); Tauc gap 13% low and 23% (31 cases, and 1 with no value). Over amorphous materials of all sorts, they were 1% high and 2% for 50 bond lengths, and 1% high and 13% for 53 coordination numbers. No formation energy or thermal conductivity was compared.", "properties": {"density": {"bar": "met", "least_change_taken_as_resolved": "12%"}, "Young's modulus": {"bar": "missed, with an error in a change of 21% (23% among films), against a bar of 11% and 64% for predicting no change", "least_change_taken_as_resolved": "26%"}, "refractive index": {"bar": "missed, with an error in a change of 4.1% among films, against a bar of 3.5% and 19% for predicting no change", "least_change_taken_as_resolved": "7%"}, "dielectric constant κ": {"bar": "missed, with an error in a change of 37% (45% among films), against a bar of 15% and 90% for predicting no change", "least_change_taken_as_resolved": "57%"}, "Tauc gap": {"bar": "missed, with an error in a change of 23%, against a bar of 9% and 39% for predicting no change", "least_change_taken_as_resolved": "26%"}, "mean bond length": {"bar": "missed, with an error in a change of 2.7% among films, against a bar of 2% and 22% for predicting no change", "least_change_taken_as_resolved": "4%"}, "mean coordination number": {"bar": "missed, with an error in a change of 13% (15% among films), against a bar of 10% and 69% for predicting no change", "least_change_taken_as_resolved": "17%"}}}, "known_limit": "In the comparison with measurements, five of nine films with much La or Zr had a calculated κ of 1.6 to 1.8 times the measured one, though two of LaLuO₃ had a third too little. So a rise in κ that comes from adding either may not be real.", "atoms_in_the_cell": {"Al": 10, "La": 24, "O": 59, "Zr": 4}, "density_g_per_cm3": 5.535, "youngs_modulus_gpa": 91.104, "mean_coordination": 5.974, "mean_bond_length_angstrom": 2.318, "formation_energy_ev_per_atom": -3.609, "static_dielectric_constant": 21.613, "refractive_index": 1.988, "tauc_gap_ev": 5.381, "bulk_modulus_gpa": 85.37, "shear_modulus_gpa": 34.453, "electronic_dielectric_constant": 3.843, "hse06_gap_between_levels_at_gamma_ev": 5.068, "failures": [], "structure_from_the_learned_potential": {"cubic_cell_side_angstrom": 11.39, "positions_angstrom": {"Al": [[6.42, 9.705, 9.122], [3.934, 4.454, 1.915], [4.052, 10.364, 10.921], [0.138, 9.081, 3.151], [6.218, 0.479, 0.644], [9.304, 11.301, 6.844], [5.933, 6.904, 3.176], [4.331, 4.848, 10.253], [4.062, 10.452, 7.989], [8.227, 4.654, 6.229]], "La": [[7.03, 3.902, 0.492], [8.887, 10.496, 1.833], [7.151, 1.426, 4.302], [6.407, 2.277, 7.853], [11.211, 2.619, 7.428], [3.219, 1.153, 2.194], [9.429, 9.32, 9.511], [9.721, 6.653, 1.661], [3.002, 1.763, 9.515], [8.048, 8.411, 5.013], [2.493, 4.981, 7.792], [0.879, 10.319, 7.55], [1.014, 7.221, 9.91], [0.687, 3.604, 0.276], [1.51, 4.159, 4.178], [6.193, 6.643, 7.927], [3.339, 8.015, 5.704], [2.569, 7.37, 2.296], [0.854, 10.648, 0.304], [4.921, 4.579, 5.105], [6.68, 7.725, 0.187], [10.976, 6.836, 6.303], [9.419, 5.02, 9.579], [3.404, 1.162, 5.775]], "O": [[6.599, 4.553, 6.931], [1.676, 1.063, 7.609], [10.966, 2.812, 5.06], [7.398, 8.232, 9.266], [5.412, 9.361, 7.707], [0.1, 2.844, 2.484], [5.488, 2.29, 5.598], [8.952, 8.626, 0.394], [7.701, 1.363, 0.536], [2.307, 5.118, 1.736], [4.776, 0.604, 11.065], [0.587, 4.922, 6.488], [9.293, 1.366, 3.312], [0.538, 8.341, 1.535], [3.023, 10.494, 9.466], [4.443, 3.852, 0.345], [7.103, 10.299, 3.868], [5.884, 7.21, 4.897], [1.844, 1.395, 0.241], [3.206, 10.096, 1.041], [4.242, 6.238, 6.925], [0.023, 10.798, 2.662], [1.806, 1.389, 4.079], [5.334, 5.4, 2.488], [7.487, 11.068, 9.44], [4.894, 8.145, 2.422], [4.609, 0.733, 7.917], [1.315, 3.436, 9.204], [1.377, 8.467, 4.205], [9.95, 0.534, 8.413], [10.236, 2.813, 10.359], [1.569, 7.672, 7.394], [2.905, 5.866, 10.096], [8.875, 4.234, 1.788], [9.296, 9.531, 6.94], [11.104, 5.7, 11.182], [8.081, 3.779, 4.694], [4.346, 3.639, 8.938], [9.862, 8.677, 3.521], [10.792, 0.143, 5.826], [5.765, 5.835, 10.142], [2.982, 10.2, 6.642], [6.608, 10.189, 1.093], [0.39, 9.472, 9.748], [9.972, 11.252, 11.26], [4.006, 10.868, 3.953], [3.024, 6.146, 4.265], [7.535, 7.288, 2.63], [8.156, 5.881, 11.301], [9.268, 3.95, 7.442], [3.752, 3.24, 3.149], [3.002, 3.551, 5.968], [7.919, 0.859, 6.399], [5.262, 9.264, 10.384], [7.629, 2.961, 9.785], [5.596, 0.834, 2.287], [10.456, 6.978, 8.668], [10.71, 5.428, 3.687], [8.538, 6.406, 6.202]], "Zr": [[8.935, 1.308, 10.188], [5.407, 10.102, 2.846], [11.213, 1.044, 4.036], [9.75, 3.662, 3.439]]}}, "structure_relaxed_by_dft": {"cubic_cell_side_angstrom": 11.38, "positions_angstrom": {"Al": [[6.424, 9.71, 9.099], [3.932, 4.429, 1.905], [4.059, 10.38, 10.919], [0.121, 9.061, 3.168], [6.22, 0.498, 0.656], [9.303, 11.267, 6.833], [5.918, 6.902, 3.147], [4.327, 4.853, 10.25], [4.066, 10.451, 8.001], [8.223, 4.646, 6.208]], "La": [[7.022, 3.918, 0.452], [8.876, 10.492, 1.845], [7.144, 1.387, 4.32], [6.43, 2.29, 7.832], [11.187, 2.609, 7.46], [3.218, 1.162, 2.194], [9.439, 9.296, 9.491], [9.721, 6.643, 1.646], [3.031, 1.794, 9.517], [8.027, 8.386, 5.013], [2.483, 4.991, 7.77], [0.885, 10.326, 7.557], [1.023, 7.216, 9.891], [0.636, 3.577, 0.277], [1.5, 4.126, 4.187], [6.159, 6.633, 7.956], [3.351, 8.039, 5.706], [2.535, 7.31, 2.332], [0.858, 10.634, 0.32], [4.927, 4.583, 5.098], [6.701, 7.732, 0.184], [11.001, 6.872, 6.226], [9.429, 5.038, 9.532], [3.406, 1.169, 5.777]], "O": [[6.595, 4.583, 6.919], [1.677, 1.081, 7.625], [10.933, 2.808, 5.069], [7.394, 8.229, 9.245], [5.411, 9.352, 7.69], [0.081, 2.813, 2.493], [5.491, 2.292, 5.592], [8.962, 8.628, 0.38], [7.71, 1.368, 0.55], [2.299, 5.086, 1.727], [4.779, 0.628, 11.065], [0.553, 4.924, 6.501], [9.273, 1.346, 3.308], [0.546, 8.324, 1.561], [3.019, 10.508, 9.474], [4.432, 3.828, 0.333], [7.079, 10.267, 3.862], [5.878, 7.195, 4.873], [1.843, 1.405, 0.235], [3.234, 10.131, 1.069], [4.238, 6.258, 6.916], [0.012, 10.772, 2.669], [1.801, 1.395, 4.078], [5.323, 5.389, 2.472], [7.488, 11.076, 9.427], [4.849, 8.123, 2.408], [4.627, 0.737, 7.922], [1.331, 3.461, 9.212], [1.316, 8.424, 4.267], [9.95, 0.492, 8.406], [10.231, 2.81, 10.269], [1.582, 7.66, 7.382], [2.924, 5.893, 10.075], [8.871, 4.22, 1.769], [9.296, 9.495, 6.915], [11.103, 5.699, 11.165], [8.049, 3.772, 4.674], [4.365, 3.667, 8.917], [9.834, 8.651, 3.52], [10.791, 0.135, 5.827], [5.766, 5.84, 10.181], [2.982, 10.2, 6.655], [6.591, 10.188, 1.09], [0.408, 9.468, 9.754], [9.977, 11.254, 11.26], [4.012, 10.868, 3.977], [2.999, 6.128, 4.288], [7.51, 7.297, 2.581], [8.176, 5.881, 11.261], [9.199, 3.876, 7.436], [3.759, 3.236, 3.16], [3.001, 3.55, 5.973], [7.903, 0.822, 6.407], [5.256, 9.273, 10.357], [7.603, 2.947, 9.781], [5.591, 0.84, 2.297], [10.451, 6.996, 8.653], [10.709, 5.418, 3.672], [8.584, 6.382, 6.168]], "Zr": [[8.927, 1.289, 10.185], [5.378, 10.086, 2.831], [11.199, 1.044, 4.032], [9.73, 3.661, 3.434]]}}, "run_times": ["melt and quench on the learned potential PET-MAD-S 1.6 (with VASP's single points, to correct its pressure), 6 runs (97 to 102 atoms): 6,599 to 7,079 s each on 4 vCPUs (AMD EPYC).", "r²SCAN+rVV10 relaxation in VASP, 6 runs (97 to 102 atoms): 670 to 790 s each on 16 vCPUs (AMD EPYC).", "r²SCAN response to a field in VASP, 4 runs (97 to 102 atoms): 2,061 to 4,065 s each on 16 vCPUs (AMD EPYC, Intel Xeon).", "r²SCAN+rVV10 force constants in VASP, 4 runs (97 to 102 atoms): 757 to 1,688 s each on 16 vCPUs (AMD EPYC, Intel Xeon).", "r²SCAN+rVV10 elastic constants in VASP, 6 runs (97 to 102 atoms): 1,717 to 3,585 s each on 16 vCPUs (AMD EPYC).", "HSE06 levels in VASP, 4 runs (97 to 102 atoms): 372 to 579 s each on 16 vCPUs (AMD EPYC, Intel Xeon).", "r²SCAN optical spectrum in VASP, 4 runs (97 to 102 atoms): 1,369 to 2,041 s each on 16 vCPUs (AMD EPYC)."]}